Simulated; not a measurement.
{"formula": "Sr3Zn8Ga3", "space_group": "C2/m", "property": "optical response and colour of a metal", "method": {"name": "r²SCAN", "program": "dft", "known_error": "In our tests on 21 metals, its reflectance near 633 nm missed the measured one by 4 percentage points in the median, but by 19 to 28 in copper, TiN and AuAl₂, and in an earlier test by 38 in VN."}, "notes": ["The spectrum is that of independent particles, without local fields or spin–orbit coupling. The free electrons' damping isn't calculated, but taken as 0.1 eV. The transitions between bands are smeared by 0.1 eV, and their lifetimes, which would smooth peaks and dips, are left out.", "A reflectance is a flat surface's at normal incidence, and the colour is that of its mirror reflection in daylight. They and ε are means over polarisations. The film is free-standing and has that mean ε, and the sunlight is AM1.5G. The sphere is far smaller than the wavelength, and a value for a range is a mean over photon energy.", "The lowest plasmon is taken as the first energy at which ε₁ rises through zero with an ε₂ under 2, or under 5 if that zero is sharp. The strongest peak of energy loss can lie far higher. Over 8 eV ε₁ often grazes zero, so the plasmon can be many eV wide, and another zero could have counted. Its energy hasn't been tested against measurement."], "structure": {"cell": {"a": 16.179, "b": 4.47, "c": 9.406, "beta": 124.79}, "sites": [["Sr", "2a", 0, 0, 0], ["Sr", "4i", 0.3026, 0, 0.3028], ["Zn", "4i", 0.1323, 0, 0.8518], ["Zn", "4i", 0.1389, 0, 0.4148], ["Zn", "4i", 0.3376, 0, 0.9845], ["Zn", "4i", 0.4994, 0, 0.2934], ["Ga", "2c", 0, 0, 0.5], ["Ga", "4i", 0.3385, 0, 0.703]], "relaxed_in": "r²SCAN", "starting_structure": "a calculated one from the Alexandria database"}, "values": {"unscreened_plasma_energy_of_free_electrons_eV": 4.01, "least_unscreened_plasma_energy_over_polarisations_eV": 3.43, "polarisation_of_plasmon_and_onset": "in the direction in which the crystal conducts best", "lowest_plasmon_eV": 12.07, "interband_onset_eV": null, "reflectance_percent": {"450 nm": 66, "550 nm": 67, "633 nm": 68, "650 nm": 68}, "permittivity_at_633_nm": {"ε1": -13, "ε2": 26}, "interband_ε2": {"0.5 eV": 73, "0.75 eV": 56, "1 eV": 41, "1.25 eV": 38, "1.5 eV": 38, "2 eV": 24, "3 eV": 11, "5 eV": 4.4}, "plasmonic_quality_−ε1/ε2_at_633_nm": 0.5, "colour_CIELAB": {"L*": 86, "a*": 0, "b*": 1, "C*": 1}, "sunlight_absorbed_by_an_opaque_piece_percent": 32, "daylight_through_a_10_nm_film_percent": 19, "width_of_hyperbolic_range_eV": 0.0, "absorption_of_a_small_sphere_in_water_um2_per_um3": {"400 to 700 nm": 14, "700 to 1350 nm": 3.8}, "mean_interband_ε2_from_800_to_2500_nm": 47}, "ground_state": {"method": "r²SCAN", "program": "dft", "energy_above_hull_meV_per_atom": 78, "magnetic_order": "none"}, "notes_on_the_results": {"notes": ["The free electrons' plasma energy is 4.01 eV (4.4 along b, 4.2 at 12° from c and 3.4 at 23° from a). The plasmon is given for light polarised in the direction in which the crystal conducts best. With the transitions between bands, the lowest plasmon lies at 12.07 eV, where that polarisation's ε₁ rises through zero and ε₂, with the free electrons' part, is 0.52.", "For light polarised in the direction in which the crystal conducts best, the ε₂ of the transitions between bands is already over 1 at 0.3 eV, the lowest energy that is looked at, so no onset is given. A clear window, in which it stays under 1 just above the plasmon, is looked for only where the plasmon lies under 5 eV.", "At 633 nm, depending on the polarisation, the reflectance runs from 64 to 74%, a contrast of 10 points.", "The absorption of a small sphere of it in water has no strong, clear peak between 0.5 and 5 eV, but rises to 121 μm² per μm³ by 5 eV. The sphere's plasmon needs ε₁ near −3.5 and a small ε₂.", "From 0.55 eV to 0.83 eV, ε₁ is negative for one polarisation and positive for another. But to count as hyperbolic it has to be larger in size than ε₂ in both, and no such range is 0.05 eV wide. Within that stretch it comes nearest at 0.64 eV, where ε is −45 + 77i at 14° from c and 7.9 + 65i at 21° from a."]}, "run_times": {"this_property": ["r²SCAN single point with independent-particle optics (14 atoms, 240 k-points, 180 bands, k·p interpolation between the k-points): 85 s on 16 vCPUs (AMD EPYC)."]}}